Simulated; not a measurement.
{"material": "amorphous B₅₇N₄₃ at 2.684 g/cm³", "family": "covalent amorphous films", "design": {"base": "B", "second": "N", "second_percent": 43, "third": null, "third_percent": 0, "fourth": null, "fourth_percent": 0, "packing": 78}, "nominal_atomic_percent": {"B": 57.0, "N": 43.0}, "method": "One cell of this glass, which learned potentials quenched from the melt and DFT then relaxed. One cell's values scatter about the glass's. Springs hindered gas molecules from forming while it was hot, and where there is Si they also hinder any O from bonding to C or H. The density is an input. So fast a quench leaves far more dangling bonds than a real film has, and the composition may really crystallise or unmix. VASP then calculated the cells in r²SCAN+rVV10 at one k-point, without spin. A cell counts as relaxed if no force is over 0.15 eV/Å. A learned potential proposes how the ions follow a strain or a field, and directions in which it slides are pinned. That can leave one cell's modulus a fifth too high. The moduli are Voigt's averages, an upper bound. Neighbours are counted within 0.4 Å of the sum of their covalent radii but not across four-membered rings, and their means are over the atoms other than hydrogen. The mean bond length averages each kind of bond's median, and leaves out bonds to hydrogen. The formation energy is from the elements' crystals and molecules, whose runs had their own cutoff and k-meshes, with no correction. The electrons' responses are plain r²SCAN's. The spectrum is of independent electrons on a finer mesh, with the empty bands raised by HSE06's shift. The index is at 633 nm, from ε∞ in a finite field, with that spectrum's dispersion. A defect's absorption can pull a cell's index below √ε∞.", "check_against_measurements": {"summary": "Against measurements on deposited films, at their measured densities, this method's mean error, and its root-mean-square error in a change, were: Young's modulus 15% high and 31% (9 cases, and 4 with no value); index 31% high and 76% (10 cases, and 7 with no value); dielectric constant κ 4% low and 23% (13 cases, and 1 with no value). Over amorphous materials of all sorts, they were 1% high and 2% for 50 bond lengths, and 1% high and 13% for 53 coordination numbers. The index did no better than predicting no change. No formation energy or thermal conductivity was compared.", "properties": {"Young's modulus": {"bar": "missed, with an error in a change of 31%, against a bar of 22% and 143% for predicting no change", "least_change_taken_as_resolved": "37%"}, "dielectric constant κ": {"bar": "missed, with an error in a change of 23%, against a bar of 15% and 40% for predicting no change", "least_change_taken_as_resolved": "27%"}, "mean bond length": {"bar": "missed, with an error in a change of 2.7% among films, against a bar of 2% and 22% for predicting no change", "least_change_taken_as_resolved": "4%"}, "mean coordination number": {"bar": "missed, with an error in a change of 13% (15% among films), against a bar of 10% and 69% for predicting no change", "least_change_taken_as_resolved": "17%"}}, "failed": {"refractive index": "an error in a change of 76%, against a bar of 3.5% and 18% for predicting no change"}}, "atoms_in_the_cell": {"B": 57, "N": 43}, "density_g_per_cm3": 2.684, "youngs_modulus_gpa": 374.905, "mean_coordination": 3.72, "mean_bond_length_angstrom": 1.557, "formation_energy_ev_per_atom": -0.723, "pressure_gpa": 2.298, "static_dielectric_constant": 9.701, "refractive_index": 2.595, "bulk_modulus_gpa": 242.08, "shear_modulus_gpa": 150.942, "electronic_dielectric_constant": 5.557, "hse06_gap_between_levels_at_gamma_ev": 1.699, "failures": [], "structure_from_the_learned_potential": {"cubic_cell_side_angstrom": 9.101, "positions_angstrom": {"B": [[3.686, 3.482, 4.163], [2.05, 8.33, 9.054], [0.398, 8.744, 0.461], [0.819, 5.702, 0.046], [2.14, 6.475, 8.328], [8.876, 5.438, 2.422], [5.191, 5.667, 5.08], [1.243, 1.732, 1.211], [6.199, 6.441, 0.219], [5.385, 0.22, 4.894], [4.198, 0.007, 6.113], [5.592, 2.369, 1.474], [1.542, 2.938, 6.245], [5.732, 9.056, 2.119], [7.216, 3.377, 8.955], [5.726, 5.029, 7.462], [8.83, 3.096, 3.814], [8.414, 6.422, 8.59], [6.886, 8.824, 5.477], [7.919, 1.623, 1.635], [8.385, 8.398, 4.699], [1.186, 6.79, 4.112], [9.061, 1.368, 5.778], [3.109, 3.062, 1.951], [4.356, 5.148, 1.729], [5.796, 0.77, 6.411], [2.154, 6.439, 1.88], [3.509, 4.446, 6.881], [2.416, 1.069, 7.455], [0.034, 1.95, 8.128], [2.798, 8.493, 3.786], [4.161, 0.617, 0.159], [7.8, 6.732, 2.241], [3.017, 5.039, 3.782], [1.735, 5.133, 5.869], [8.392, 3.789, 6.305], [5.775, 3.314, 5.711], [6.443, 6.846, 3.219], [8.973, 6.536, 6.187], [5.262, 1.607, 3.915], [3.634, 6.85, 6.297], [8.078, 8.189, 1.141], [5.66, 7.619, 7.3], [4.343, 7.895, 4.104], [2.019, 0.207, 4.993], [2.543, 1.119, 3.283], [0.717, 7.468, 8.364], [2.313, 3.146, 8.644], [7.989, 8.752, 7.088], [5.637, 2.469, 8.027], [4.22, 7.379, 0.833], [9.077, 4.82, 8.032], [7.341, 4.732, 4.336], [0.183, 0.744, 3.356], [4.536, 3.55, 0.033], [8.16, 8.465, 2.87], [0.85, 8.587, 2.152]], "N": [[0.24, 5.126, 6.507], [5.044, 6.175, 1.024], [7.18, 3.887, 5.513], [0.246, 2.793, 5.463], [6.538, 8.77, 7.163], [2.8, 0.642, 6.154], [8.688, 0.958, 7.071], [2.796, 7.141, 0.535], [6.324, 5.737, 4.188], [0.499, 0.453, 4.799], [0.924, 5.594, 1.51], [8.486, 4.468, 3.466], [0.107, 1.306, 0.422], [4.982, 4.654, 6.258], [4.784, 8.682, 0.909], [4.937, 1.885, 0.067], [4.486, 3.671, 1.543], [6.051, 6.32, 7.857], [4.318, 7.913, 6.979], [4.967, 2.91, 4.517], [3.209, 5.539, 2.457], [2.872, 0.409, 8.656], [5.902, 3.935, 8.462], [2.714, 5.972, 6.959], [7.048, 2.685, 1.069], [8.382, 3.395, 7.985], [4.219, 6.646, 4.975], [2.542, 3.821, 5.942], [0.027, 7.121, 4.921], [5.386, 1.378, 2.538], [5.504, 7.916, 3.144], [7.294, 0.159, 1.823], [2.912, 2.535, 3.269], [1.48, 0.883, 2.348], [1.86, 5.603, 4.485], [2.145, 2.794, 0.918], [5.821, 2.178, 6.728], [3.438, 3.896, 8.253], [1.711, 7.571, 2.911], [8.646, 7.393, 7.36], [8.535, 1.967, 3.038], [7.499, 6.862, 0.64], [1.529, 2.318, 7.629]]}}, "structure_relaxed_by_dft": {"cubic_cell_side_angstrom": 9.101, "positions_angstrom": {"B": [[3.589, 3.597, 4.372], [2.091, 8.302, 9.09], [0.443, 8.756, 0.507], [0.664, 5.75, 0.057], [2.132, 6.464, 8.281], [8.794, 5.487, 2.434], [5.089, 5.568, 5.027], [1.335, 1.794, 1.235], [6.177, 6.457, 0.271], [5.467, 0.012, 4.67], [4.212, 8.975, 5.949], [5.587, 2.424, 1.462], [1.595, 2.868, 6.228], [5.738, 0.035, 2.127], [7.265, 3.379, 8.938], [5.762, 4.987, 7.453], [8.868, 3.134, 3.781], [8.428, 6.67, 8.719], [6.905, 8.718, 5.512], [7.964, 1.664, 1.627], [8.427, 8.403, 4.67], [1.115, 6.718, 4.117], [9.086, 1.372, 5.761], [2.974, 3.538, 2.055], [4.439, 5.108, 1.748], [5.662, 0.696, 6.281], [2.096, 6.282, 1.861], [3.536, 4.402, 6.893], [2.487, 0.989, 7.401], [0.116, 1.902, 8.119], [2.645, 8.301, 3.777], [4.177, 0.598, 0.165], [7.758, 6.803, 2.303], [3.191, 5.29, 3.966], [1.73, 5.095, 5.866], [8.41, 3.749, 6.279], [5.788, 3.282, 5.712], [6.409, 6.902, 3.284], [8.973, 6.513, 6.213], [5.206, 1.677, 3.889], [3.575, 6.747, 6.213], [8.081, 8.239, 1.169], [5.644, 7.531, 7.286], [4.209, 7.929, 4.138], [2.071, 0.376, 4.821], [2.399, 1.498, 3.478], [0.768, 7.483, 8.34], [2.314, 3.164, 8.666], [8.006, 8.753, 7.087], [5.644, 2.386, 7.966], [4.213, 7.364, 0.902], [0.139, 4.725, 7.993], [7.311, 4.757, 4.355], [0.214, 0.769, 3.324], [4.573, 3.514, 0.016], [8.202, 8.502, 2.879], [0.915, 8.623, 2.186]], "N": [[0.252, 5.09, 6.525], [5.076, 6.209, 1.157], [7.177, 3.914, 5.539], [0.284, 2.792, 5.456], [6.539, 8.705, 7.051], [2.827, 0.537, 6.13], [8.697, 0.945, 7.056], [2.8, 7.051, 0.539], [6.256, 5.757, 4.208], [0.437, 0.455, 4.766], [0.844, 5.533, 1.503], [8.439, 4.494, 3.473], [0.198, 1.298, 0.431], [4.969, 4.66, 6.274], [4.785, 8.663, 0.959], [4.95, 1.861, 0.024], [4.582, 3.674, 1.511], [6.058, 6.27, 7.916], [4.36, 7.741, 6.835], [4.924, 2.908, 4.56], [3.15, 5.266, 2.407], [2.914, 0.35, 8.648], [5.951, 3.865, 8.394], [2.664, 5.92, 6.937], [7.085, 2.696, 1.039], [8.454, 3.399, 7.969], [4.008, 6.508, 4.792], [2.614, 3.763, 5.888], [0.007, 7.103, 4.961], [5.343, 1.431, 2.52], [5.542, 8.145, 3.362], [7.303, 0.216, 1.825], [2.794, 2.852, 3.345], [1.63, 0.934, 2.373], [1.81, 5.567, 4.498], [2.087, 2.966, 0.951], [5.845, 2.089, 6.664], [3.469, 3.887, 8.255], [1.689, 7.472, 2.894], [8.628, 7.388, 7.376], [8.603, 2.01, 2.991], [7.432, 6.954, 0.674], [1.586, 2.282, 7.617]]}}, "run_times": ["melt and quenches on learned NEPs in LAMMPS, and an anneal on PET-MAD-S 1.6, 6 runs (100 atoms): 3,081 to 4,893 s each on 4 vCPUs (AMD EPYC, Intel Xeon).", "r²SCAN+rVV10 relaxation in VASP, 4 runs (100 atoms): 397 to 869 s each on 16 vCPUs (AMD EPYC, Intel Xeon).", "r²SCAN response to a field in VASP, 3 runs (100 atoms): 305 to 652 s each on 16 vCPUs (AMD EPYC, Intel Xeon).", "r²SCAN+rVV10 force constants in VASP, 2 runs (100 atoms): 678 to 828 s each on 16 vCPUs (AMD EPYC, Intel Xeon).", "r²SCAN+rVV10 elastic constants in VASP, 4 runs (100 atoms): 597 to 1,064 s each on 16 vCPUs (AMD EPYC, Intel Xeon).", "HSE06 levels in VASP, 3 runs (100 atoms): 60 to 88 s each on 16 vCPUs (AMD EPYC).", "r²SCAN optical spectrum in VASP, 3 runs (100 atoms): 262 to 373 s each on 16 vCPUs (AMD EPYC, Intel Xeon).", "r²SCAN+rVV10 force constants in VASP, with no result: 432 s on 16 vCPUs (AMD EPYC)."]}